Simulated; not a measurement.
{"formula": "BaSiN2", "space_group": "Cmce", "property": "point defect", "of": {"defect": "P on Si's site"}, "method": {"name": "r²SCAN supercell at one k-point, searched from several starting structures in PBEsol, corrected for its size, and set against HSE06's band edges", "program": "VASP 6.6.1, with our DFT code for the band edges and the permittivity, and pydefect 0.10.1 for the correction", "known_error": "Twenty donors' levels were 0.15 eV from measured ones on average, but the seven deeper than 0.1 eV were 0.4 off and the worst 1.4; formation energies were 0.5 eV off for Schottky and Frenkel pairs, nearly all in halides, and a like calculation of neutral oxygen vacancies was 0.8 eV off."}, "notes": ["Charges from +1 to −1 were calculated, in a supercell of 64 atoms whose images lie 9.9 Å apart. There, at one mean-value k-point, away from Γ, VASP relaxed eleven defect structures with PBEsol, and then, with r²SCAN, the best at each charge that the defect held. A relaxation stops, often at its first step in the second functional, once it is predicted to gain under 4 meV more in the first or 8 meV in the second, and that gain is counted. One that runs out of steps may have up to 50 meV left. The size correction (after Kumagai and Oba) uses a static permittivity of 14.2 to 15.8 by axis.", "The remaining notes are on the crystal's structure and ground state.", "The gap in r²SCAN is typically 20 to 30% too narrow, by our tests."], "caution": "Some of these results are doubtful; see the notes after them.", "structure": {"cell": {"a": 5.612, "b": 11.447, "c": 7.594}, "sites": [["Ba", "8f", 0, 0.1639, 0.0639], ["Si", "8f", 0, 0.0487, 0.6402], ["N", "8e", 0.25, 0.4045, 0.25], ["N", "8f", 0, 0.1012, 0.4201]], "relaxed_in": "r²SCAN", "starting_structure": "a measured one from the Crystallography Open Database"}, "values": {"host_band_gap_eV": 4.12, "stable_charges": [1, -1], "transition_levels": [{"charges": "+1/-1", "above_valence_band_eV": 3.29, "below_conduction_band_eV": 0.83}], "formation_energy_with_fermi_level_at_valence_band_top_eV": {"+1": -1.65, "-1": 4.93}, "formation_energy_with_fermi_level_in_mid_gap_eV": 0.41, "growth_for_these_energies": {"favours_the_defect": "most", "chemical_potentials_from_elements_at_0_K_eV": {"P": -0.9, "Si": -1.78}, "in_equilibrium_with": ["solid BaP (structure by analogy)", "solid Ba₃P₃N₇ (structure by analogy)"]}}, "ground_state": {"method": "r²SCAN", "program": "our DFT code", "energy_above_hull_meV_per_atom": 0, "magnetic_order": "none"}, "notes_on_the_results": {"notes": ["Aligned by the mean electrostatic potential, HSE06's valence-band top lies 0.57 eV below r²SCAN's, and its conduction-band bottom 0.21 eV above r²SCAN's, whose gap is 3.34 eV with the supercell's settings. Unless it is said below, a deep level stays put while those edges move, so its depth changes by that edge's shift.", "The level (+1/−1) takes more than one electron at once (negative U), and there the charge 0 lies 0.55 eV higher with its electron self-trapped (and its self-interaction taken out).", "At a charge of +1, it has 4 N at 1.64 to 1.69 Å, where Si had 4 N at 1.72 to 1.78 Å. At a charge of −1, it has 3 N at 1.71 Å, where Si had 4 N at 1.72 to 1.78 Å (of which 1 N is now 3.04 Å away), and lies 0.8 Å off the site.", "At a charge of +1 at least one starting structure didn't settle, or rearranged the whole cell, and is left out.", "These further numbers aren't settled. The distortion that traps the electron costs 0.65 eV, so that its light would peak at 3.19 eV.", "With the Fermi level at the valence-band top, the formation energy is 2.19 eV at a charge of 0. By these runs that charge is never stable.", "N₂ is taken as no richer than at 1000 K and 1 bar, and all else is at 0 K. With the Fermi level less than 1.65 eV above the valence-band top its energy is below zero, so it would form until it had pushed the Fermi level back.", "Only the nearest neighbours are listed, so longer bonds may be left out. HSE06 often makes so wide a gap too narrow, by a few tenths of an eV or, in the widest, by over 2 eV, so levels may lie further from one edge or both than is given, and one just inside the true gap may be missed. The edges' error also passes into the formation energies of charged states, and of those with a shallow or localised carrier."]}, "run_times": {"this_property": ["Our DFT code, r²SCAN single point (16 atoms, 45 k-points): 7 s on 4 vCPUs (AMD EPYC).", "Our DFT code, HSE06 single point with band energies (16 atoms, 32 k-points, bands at 4 k-points): 44 s on 16 vCPUs (AMD EPYC).", "Our DFT code, r²SCAN single point with band energies (16 atoms, 90 k-points, bands at 4 k-points): 12 s on 4 vCPUs (AMD EPYC).", "Our DFT code, r²SCAN DFPT Γ-point phonons, permittivity and Born charges with their ground state (16 atoms, 45 k-points, further k-points of its own for the field's response): 33 s on 16 vCPUs (AMD EPYC).", "pydefect, finite-size charge corrections, 17 runs: 2 to 5 s each on 4 vCPUs (AMD EPYC), summing to 52 s.", "Its runs, timed or not, include those on the perfect crystal, and any on an element, but not those behind its hull of competing phases."]}}